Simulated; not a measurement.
{"formula": "Tl3Y2ScS6", "space_group": "C2/m", "property": "relaxed structure and formation energy", "method": {"name": "r²SCAN+rVV10", "program": "our DFT code"}, "notes": ["A learned potential took the relaxation's first steps, and DFT finished it. No distortion of lower symmetry was looked for, except any that an order of spins or orbitals brings, so the crystal may be unstable against one.", "The values with spin–orbit coupling rest on a further run, with no atom moved. All the others leave it out. In our tests on six compounds, our DFT code and VASP differed by 0.01 eV per atom on average in the coupling's effect on the formation energy.", "The hull is built from a list of measured and predicted phases of these elements, in the same method. Most of those were relaxed by a learned potential and then loosely by DFT, which in a few left the potential's cell as it was.", "In our tests the cohesive energies of 22 transition metals missed by 0.4 eV per atom on average, and a compound carries its elements' errors in proportion.", "Without spin–orbit coupling, which lowers free atoms of Tl, Pb, Bi and Po, the cohesive energy is too high.", "A label such as Tl1 counts that element's sites, in the structure's order.", "Our list of phases has no other structure of this formula, so none was compared.", "The gap in r²SCAN+rVV10 is typically 20 to 30% too narrow, by our tests.", "With spin–orbit coupling a gap in r²SCAN+rVV10 is usually too narrow, so it needn't be nearer the real one than the gap without."], "structure": {"cell": {"a": 6.795, "b": 11.76, "c": 7.781, "beta": 106.9}, "sites": [["Tl", "2a", 0, 0, 0], ["Tl", "4g", 0, 0.3309, 0], ["Y", "4h", 0, 0.1666, 0.5], ["Sc", "2d", 0, 0.5, 0.5], ["S", "4i", 0.246, 0, 0.6991], ["S", "8j", 0.2253, 0.3401, 0.6956]], "relaxed_in": "r²SCAN+rVV10", "before_relaxation": {"source": "a calculated one from the Alexandria database", "space_group": "C2/m", "cell": {"a": 6.866, "b": 11.882, "c": 7.844, "beta": 106.95}, "sites": [["Tl", "2a", 0, 0, 0], ["Tl", "4g", 0, 0.3312, 0], ["Y", "4h", 0, 0.1666, 0.5], ["Sc", "2d", 0, 0.5, 0.5], ["S", "4i", 0.2454, 0, 0.6971], ["S", "8j", 0.2247, 0.3401, 0.6939]]}}, "values": {"formation_energy_eV_per_atom": -1.686, "energy_above_hull_meV_per_atom": 8, "cohesive_energy_eV_per_atom": 4.89, "band_gap_eV": 1.48, "gap_is_direct": false, "least_direct_gap_eV": 1.97, "density_g_per_cm3": 5.74, "volume_Å3_per_atom": 24.79, "magnetic_order": "none", "formation_energy_with_spin_orbit_eV_per_atom": -1.647, "band_gap_with_spin_orbit_eV": 1.35, "least_direct_gap_with_spin_orbit_eV": 1.75, "dimensions_of_bonding": 3, "is_polar": false, "nearest_neighbours_Å": {"Sc–S": 2.62, "Y–S": 2.73, "Tl–S": 3.17}, "neighbours": {"Tl1": "6 S (4 at 3.17 and 2 at 3.25 Å) [TlS₆ octahedron, angles 73 to 107°]", "Tl2": "6 S (4 at 3.17 and 2 at 3.25 Å) [TlS₆ octahedron, angles 73 to 105°]", "Y": "6 S (4 at 2.73 and 2 at 2.74 Å) [YS₆ octahedron, angles 83 to 94°]", "Sc": "6 S (4 at 2.62 and 2 at 2.63 Å) [ScS₆ octahedron]", "S1": "1 Sc at 2.63 Å, 2 Y at 2.74 Å and 3 Tl (2 at 3.17 and 1 at 3.25 Å)", "S2": "1 Sc at 2.62 Å, 2 Y at 2.73 Å and 3 Tl (2 at 3.17 and 1 at 3.25 Å)"}, "shortest_distances_of_other_pairs_Å": {"Tl–Tl": 3.89, "Y–Y": 3.92, "Y–Sc": 3.92}, "lowest_mixture_of_other_formulas": [{"formula": "TlYS2", "space_group": "R-3m", "share_of_atoms": 0.667, "formation_energy_eV_per_atom": -1.736, "structure_is_from": "the Materials Project"}, {"formula": "TlScS2", "space_group": "P6_3/mmc", "share_of_atoms": 0.333, "formation_energy_eV_per_atom": -1.608, "structure_is_from": "the Materials Project"}], "energy_above_that_mixture_meV_per_atom": 8}, "notes_on_the_results": {"notes": ["Through its 6 S, each Tl shares edges with 6 Tl, 4 Y and 2 Sc, and corners with 4 Y and 2 Sc. Through its 6 S, Y shares edges with 6 Tl, 3 Y and 3 Sc, and corners with 6 Tl. Through its 6 S, Sc shares edges with 6 Tl and 6 Y, and corners with 6 Tl.", "The formation energy is relative to hcp Tl, hcp Y (ferromagnetic in r²SCAN+rVV10, unlike the real metal; the moments lower that metal by about 40 meV per Y atom), hcp Sc (ferromagnetic in r²SCAN+rVV10, unlike the real metal; the moments lower that metal by about 40 meV per Sc atom) and orthorhombic S₈.", "No moments survive from a start with parallel spins.", "The band gap is indirect, from the zone-boundary point k = (0, 0, 0.5) to the zone-boundary point k = (0, 1, 0). The least direct gap lies at the zone-boundary point k = (0, 0, 0.5). Here k is in the reciprocal axes of the conventional cell."], "on_the_method": {"known_error": "On compounds with a large volume per atom in our tests, it missed measured formation enthalpies by 0.06 eV per atom and volumes by 1.7% on average. Its competing phases and elements may have used any of our builds. Put on one zero, their energies agreed within 0.13 meV per atom in nine of ten, but about one magnetic run in fifty ended in another state."}}, "run_times": {"relaxation_and_ground_state": ["The learned potential PET-MAD, first guess at the structure, which DFT may not use (12 atoms): 11 s on 4 vCPUs (AMD EPYC).", "Our DFT code, r²SCAN+rVV10 single point, 2 runs (12 atoms): 8 s (3×3×3 k-mesh) and 26 s (32 k-points, spin-polarised) on 4 vCPUs (Intel Xeon).", "Our DFT code, r²SCAN+rVV10 relaxation, 2 runs (12 atoms): 7 s (180 k-points, 3 steps) and 9 s (32 k-points, 5 steps) on 16 vCPUs (AMD EPYC).", "Our DFT code, r²SCAN+rVV10 single point with band energies, 2 runs (12 atoms, 32 k-points): 6 s (bands at 76 k-points) and 6 s (bands at 51 k-points) on 16 vCPUs (AMD EPYC).", "Our DFT code, r²SCAN+rVV10+SOC single point with band energies, 2 runs (12 atoms, 3×3×3 k-mesh): 6 s (with a search for the band edges over many further k-points) and 11 s (bands at 10 k-points) on 16 vCPUs.", "Together these used 15 vCPU-minutes."]}}